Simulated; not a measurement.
{"series": "The ions of ScCl₃₋ₙ(NMe2)ₙ, in the gas", "what_changes": "the number of Cl ligands that NMe2 replaces, n", "about": "These values are gathered from the members' own records, and the series may have further members that aren't given here. A pair of members is compared in the methods that have both. The methods disagree on it if two put it in opposite orders, each by more than any stated margin, and it's otherwise too close to tell if one is within that margin. Signs are counted likewise. A percentage is null where the mean size is within the margin. Agreement between methods doesn't show that they're right.", "quantities": [{"quantity": "the vertical ionisation energy, in eV", "methods_and_checks": ["Single points in PySCF, in a triple-zeta basis with diffuse functions (quadruple zeta for CCSD(T)), on ωB97X-D3(BJ) structures, with a shared spin–orbit shift and, unless the value is vertical, zero-point energy. A member may never have been made. The check that follows covers only the members that are marked as within it. On 24 measured vertical ionisation energies of transition metals' compounds (d⁰ and d¹⁰ halides and oxides, metallocenes and two carbonyls), ωB97M-V is off by a mean of 0.22 eV (2.3%), which passes the limit of 5% that was set beforehand, as do its trends."], "members": [{"member": "ScCl3", "ωB97M-V": 11.67, "PBE0-D3(BJ)": 11.17, "r²SCAN-D4": 10.9, "B2GP-PLYP-D3(BJ)": 11.5, "CCSD(T)": 11.76}, {"member": "ScCl2(NMe2)", "ωB97M-V": 8.86, "PBE0-D3(BJ)": 8.74, "r²SCAN-D4": 8.67, "B2GP-PLYP-D3(BJ)": 8.91, "CCSD(T)": 8.99}, {"member": "Sc(NMe2)3", "ωB97M-V": 7.58, "PBE0-D3(BJ)": 7.01, "r²SCAN-D4": 6.68, "B2GP-PLYP-D3(BJ)": 7.57}], "agreement": {"margin": 0.05, "all methods": {"on_each_member's_sign": {"agree": 3, "disagree": 0}, "on_each_pair's_order": {"agree": 3, "disagree": 0}}, "PBE0-D3(BJ) against ωB97M-V": {"on_each_member's_sign": {"agree": 3, "disagree": 0}, "on_each_pair's_order": {"agree": 3, "disagree": 0}, "mean_difference": -0.397, "mean_absolute_difference_as_percent_of_the_mean_size": 4.2, "mean_absolute_difference_in_changes_between_members_as_percent_of_their_mean_size": 11.0}, "r²SCAN-D4 against ωB97M-V": {"on_each_member's_sign": {"agree": 3, "disagree": 0}, "on_each_pair's_order": {"agree": 3, "disagree": 0}, "mean_difference": -0.62, "mean_absolute_difference_as_percent_of_the_mean_size": 6.6, "mean_absolute_difference_in_changes_between_members_as_percent_of_their_mean_size": 17.4}, "B2GP-PLYP-D3(BJ) against ωB97M-V": {"on_each_member's_sign": {"agree": 3, "disagree": 0}, "on_each_pair's_order": {"agree": 3, "disagree": 0}, "mean_difference": -0.0433, "mean_absolute_difference_as_percent_of_the_mean_size": 0.8, "mean_absolute_difference_in_changes_between_members_as_percent_of_their_mean_size": 5.4}, "CCSD(T) against ωB97M-V": {"on_each_member's_sign": {"agree": 2, "disagree": 0}, "on_each_pair's_order": {"agree": 1, "disagree": 0}, "mean_difference": 0.11, "mean_absolute_difference_as_percent_of_the_mean_size": 1.1, "mean_absolute_difference_in_changes_between_members_as_percent_of_their_mean_size": 1.4}}}, {"quantity": "the adiabatic ionisation energy, in eV", "methods_and_checks": ["Single points in PySCF, in a triple-zeta basis with diffuse functions (quadruple zeta for CCSD(T)), on ωB97X-D3(BJ) structures, with a shared spin–orbit shift and, unless the value is vertical, zero-point energy. A member may never have been made. Each ion has the lowest form that any start reached. Other isomers weren't searched for, and may lie lower. The check that follows covers only the members that are marked as within it. On 23 measured adiabatic ionisation energies of transition metals' compounds (small oxides, carbonyls, Cp compounds and three monofluorides), ωB97M-V is off by a mean of 0.22 eV (2.9%), which passes the limit of 5% that was set beforehand, as do its trends."], "members": [{"member": "ScCl3", "ωB97M-V": 10.93, "PBE0-D3(BJ)": 10.73, "r²SCAN-D4": 10.65, "B2GP-PLYP-D3(BJ)": 10.95, "CCSD(T)": 11.06}, {"member": "ScCl2(NMe2)", "ωB97M-V": 8.24, "PBE0-D3(BJ)": 8.12, "r²SCAN-D4": 8.04, "B2GP-PLYP-D3(BJ)": 8.28, "CCSD(T)": 8.35}, {"member": "Sc(NMe2)3", "ωB97M-V": 7.04, "PBE0-D3(BJ)": 6.88, "r²SCAN-D4": 6.74, "B2GP-PLYP-D3(BJ)": 7.04}], "agreement": {"margin": 0.05, "all methods": {"on_each_member's_sign": {"agree": 3, "disagree": 0}, "on_each_pair's_order": {"agree": 3, "disagree": 0}}, "PBE0-D3(BJ) against ωB97M-V": {"on_each_member's_sign": {"agree": 3, "disagree": 0}, "on_each_pair's_order": {"agree": 3, "disagree": 0}, "mean_difference": -0.16, "mean_absolute_difference_as_percent_of_the_mean_size": 1.8, "mean_absolute_difference_in_changes_between_members_as_percent_of_their_mean_size": 2.1}, "r²SCAN-D4 against ωB97M-V": {"on_each_member's_sign": {"agree": 3, "disagree": 0}, "on_each_pair's_order": {"agree": 3, "disagree": 0}, "mean_difference": -0.26, "mean_absolute_difference_as_percent_of_the_mean_size": 3.0, "mean_absolute_difference_in_changes_between_members_as_percent_of_their_mean_size": 2.6}, "B2GP-PLYP-D3(BJ) against ωB97M-V": {"on_each_member's_sign": {"agree": 3, "disagree": 0}, "on_each_pair's_order": {"agree": 3, "disagree": 0}, "mean_difference": 0.02, "mean_absolute_difference_as_percent_of_the_mean_size": 0.2, "mean_absolute_difference_in_changes_between_members_as_percent_of_their_mean_size": 1.0}, "CCSD(T) against ωB97M-V": {"on_each_member's_sign": {"agree": 2, "disagree": 0}, "on_each_pair's_order": {"agree": 1, "disagree": 0}, "mean_difference": 0.12, "mean_absolute_difference_as_percent_of_the_mean_size": 1.3, "mean_absolute_difference_in_changes_between_members_as_percent_of_their_mean_size": 0.7}}}, {"quantity": "the adiabatic electron affinity, in eV", "methods_and_checks": ["Single points in PySCF, in a triple-zeta basis with diffuse functions (quadruple zeta for CCSD(T)), on ωB97X-D3(BJ) structures, with a shared spin–orbit shift and, unless the value is vertical, zero-point energy. A member may never have been made. Each ion has the lowest form that any start reached. Other isomers weren't searched for, and may lie lower. The check that follows covers only the members that are marked as within it. On 36 measured adiabatic electron affinities of transition metals' compounds (mostly oxides and carbonyls, with only two halides), ωB97M-V is off by a mean of 0.20 eV (9.8%), which passes the limit of 12% that was set beforehand, as do its trends."], "members": [{"member": "ScCl3", "ωB97M-V": 1.92, "PBE0-D3(BJ)": 1.86, "r²SCAN-D4": 1.83, "B2GP-PLYP-D3(BJ)": 1.79, "CCSD(T)": 1.75}, {"member": "ScCl2(NMe2)", "ωB97M-V": 1.13, "PBE0-D3(BJ)": 1.12, "r²SCAN-D4": 1.14, "B2GP-PLYP-D3(BJ)": 1.01, "CCSD(T)": 1.02}, {"member": "Sc(NMe2)3", "ωB97M-V": 0.18, "PBE0-D3(BJ)": 0.34, "r²SCAN-D4": 0.42, "B2GP-PLYP-D3(BJ)": 0.26}], "agreement": {"margin": 0.05, "all methods": {"on_each_member's_sign": {"agree": 3, "disagree": 0}, "on_each_pair's_order": {"agree": 3, "disagree": 0}}, "PBE0-D3(BJ) against ωB97M-V": {"on_each_member's_sign": {"agree": 3, "disagree": 0}, "on_each_pair's_order": {"agree": 3, "disagree": 0}, "mean_difference": 0.03, "mean_absolute_difference_as_percent_of_the_mean_size": 7.1, "mean_absolute_difference_in_changes_between_members_as_percent_of_their_mean_size": 12.6}, "r²SCAN-D4 against ωB97M-V": {"on_each_member's_sign": {"agree": 3, "disagree": 0}, "on_each_pair's_order": {"agree": 3, "disagree": 0}, "mean_difference": 0.0533, "mean_absolute_difference_as_percent_of_the_mean_size": 10.5, "mean_absolute_difference_in_changes_between_members_as_percent_of_their_mean_size": 19.0}, "B2GP-PLYP-D3(BJ) against ωB97M-V": {"on_each_member's_sign": {"agree": 3, "disagree": 0}, "on_each_pair's_order": {"agree": 3, "disagree": 0}, "mean_difference": -0.0567, "mean_absolute_difference_as_percent_of_the_mean_size": 10.2, "mean_absolute_difference_in_changes_between_members_as_percent_of_their_mean_size": 12.1}, "CCSD(T) against ωB97M-V": {"on_each_member's_sign": {"agree": 2, "disagree": 0}, "on_each_pair's_order": {"agree": 1, "disagree": 0}, "mean_difference": -0.14, "mean_absolute_difference_as_percent_of_the_mean_size": 9.2, "mean_absolute_difference_in_changes_between_members_as_percent_of_their_mean_size": 7.6}}}, {"quantity": "the peak of the total cross section for ionisation by electrons, in Å²", "methods_and_checks": ["The binary-encounter-Bethe (BEB) model, on PySCF's Hartree–Fock orbitals with its threshold moved to DFT's ionisation energy, or on G₀W₀'s levels from ωB97X-D3(BJ). Both have core potentials beyond Ne. On 1 measured peak cross section of a transition metal's compound, BEB on Hartree–Fock's levels is off by 0.30 Å² (2.0%), but that is too few to judge."], "members": [{"member": "ScCl3", "BEB on Hartree–Fock's levels": 12.2, "BEB on G₀W₀'s levels": 13.6}, {"member": "ScCl2(NMe2)", "BEB on Hartree–Fock's levels": 17.0, "BEB on G₀W₀'s levels": 19.0}, {"member": "Sc(NMe2)3", "BEB on Hartree–Fock's levels": 27.2, "BEB on G₀W₀'s levels": 31.1}], "agreement": {"BEB on G₀W₀'s levels against BEB on Hartree–Fock's levels": {"on_each_member's_sign": {"agree": 3, "disagree": 0}, "on_each_pair's_order": {"agree": 3, "disagree": 0}, "mean_difference": 2.43, "mean_absolute_difference_as_percent_of_the_mean_size": 12.9, "mean_absolute_difference_in_changes_between_members_as_percent_of_their_mean_size": 16.7}}}, {"quantity": "the mean static electronic polarisability, in Å³", "methods_and_checks": ["ωB97M-V without its VV10 term, in PySCF, with all electrons in x2c-TZVPPall and diffuse functions. The polarisability is the electronic part alone, from the dipole in small static fields. The check that follows covers only the members that are marked as within it. On 16 measured polarisabilities (of hydrides, halides, three metallocenes and OsO4), ωB97M-V is off by a mean of 0.31 Å³ (3.6%), which passes the limit of 6% that was set beforehand, as do its trends."], "members": [{"member": "ScCl3", "ωB97M-V": 11.2}, {"member": "ScCl2(NMe2)", "ωB97M-V": 14.5}, {"member": "Sc(NMe2)3", "ωB97M-V": 21.8}]}]}